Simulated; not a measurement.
{"formula": "Sc4Co2Ir", "space_group": "R-3m", "property": "plasma frequency and Fermi velocity", "method": {"name": "r²SCAN", "program": "The DFT code and BoltzTraP2 26.3.1", "known_error": "In our tests on 28 metals, its plasma frequencies missed the measured ones by 13% in the median and were mostly too high, most of all in the magnets Fe and FeSn, at 1.7 and 2.6 times the measured."}, "notes": ["BoltzTraP2 interpolated the bands from 241 irreducible k-points. The sums over the Fermi surface are at 300 K, without spin–orbit coupling, averaged over magnetic domains. The plasma frequency is Drude's, unscreened. All electrons are taken to have one mean free path λ, which isn't calculated. Correlations that make electrons heavier are left out.", "These are the figures of the magnetic order that is given, and can change much with that order.", "The remaining notes are on the crystal's structure and ground state.", "r²SCAN puts the magnetic metals Cr, Fe and Co too low in energy beside many of their compounds, so one that has been made can seem unstable, most of all where that element is among its competing phases."], "caution": "The crystal's structure or ground state is in some doubt; see the notes after the results.", "structure": {"cell": {"a": 4.454, "c": 21.636}, "sites": [["Sc", "6c", 0, 0, 0.1269], ["Sc", "6c", 0, 0, 0.3785], ["Co", "6c", 0, 0, 0.2533], ["Ir", "3a", 0, 0, 0]], "relaxed_in": "r²SCAN", "starting_structure": "a calculated one from the Alexandria database"}, "values": {"plasma_frequency_eV": 2.1, "rms_fermi_velocity_1e5_m_per_s": 2.95, "resistivity_times_mean_free_path_1e-16_ohm_m2": 36.0, "lowest_plasma_frequency_eV": 2.06, "highest_plasma_frequency_eV": 2.12, "resistivity_times_mean_free_path_along_best_axis_1e-16_ohm_m2": 35.0, "resistivity_times_mean_free_path_along_worst_axis_1e-16_ohm_m2": 38.1}, "ground_state": {"method": "r²SCAN", "program": "dft", "energy_above_hull_meV_per_atom": 138, "magnetic_order": "antiferromagnetic"}, "notes_on_the_results": {"notes": ["The plasma frequency is 2.12 eV in the ab plane and 2.06 along c, with a root mean square of 2.10. On their own k-mesh, these sums have 0.34 states per eV and atom at the Fermi level.", "The resistivity times λ is 35.0 × 10⁻¹⁶ Ω m² in the ab plane and 38.1 along c, with a harmonic mean of 36.0.", "The remaining notes are on the crystal's structure and ground state.", "Only some starts reach its moments, and DFT often gives such a metal moments that the real one lacks, so this one's may not be real.", "In its magnetic order, a distortion strains the crystal by up to 0.6% and shifts atoms by up to 0.01 Å, which is averaged out in the structure that is given."]}, "run_times": {"this_property": ["r²SCAN single point with band energies, 3 runs (14 atoms, 378 k-points, spin-polarised): from 42 s (bands at 91 k-points) to 77 s (bands at 320 k-points) on 16 vCPUs, summing to 3.2 min.", "BoltzTraP2, band interpolation and Boltzmann transport, 2 runs (14 atoms, 16 bands): 3 s (91 irreducible k-points) and 5 s (241 irreducible k-points) on 4 vCPUs (AMD EPYC).", "Together these used 51 vCPU-minutes."]}}